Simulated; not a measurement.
{"formula": "CsFe2S3", "space_group": "Cmcm", "property": "electric field gradients and quadrupole couplings", "method": {"name": "r²SCAN+rVV10", "program": "dft", "known_error": "In our tests on 74 crystals, none a known magnet or with a U, 83 quadrupole couplings lay typically 10% from the measured ones, but small ones can be far off, and in four salts with nearly degenerate d orbitals Fe's Mössbauer splittings were mostly 1.6 to 3 times too large."}, "notes": ["The gradients are for atoms at rest. Vzz is the tensor's principal value of largest size. A coupling is the size of eQVzz/h, for the isotope's tabulated quadrupole moment Q (Stone, IAEA, INDC(NDS)-0833, 2021). A site's number counts its element's sites in the structure's order.", "The gradients are those of the magnetic state, whose order, uneven filling of the orbitals or slight distortion can give a site a gradient or an asymmetry that the structure's symmetry forbids. Where it makes a site's atoms differ, the largest is given. An NQR line leaves out the hyperfine field of that order, which would split it.", "The remaining notes are on the crystal's structure and ground state.", "Without a U, the gap in r²SCAN+rVV10 of a compound with moments on an open d shell can be several times too narrow.", "r²SCAN+rVV10 can choose the wrong magnetic order, or give one to a crystal that really has none."], "values": {"sites": {"Cs": {"Vzz_1e21_V_per_m2": 1.97, "asymmetry": 0.55, "isotope": "133Cs", "quadrupole_coupling_size_MHz": 0.163, "highest_NQR_line_MHz": 0.034}, "Fe": {"Vzz_1e21_V_per_m2": 3.09, "asymmetry": 0.59}, "S1": {"Vzz_1e21_V_per_m2": -2.52, "asymmetry": 0.3, "Vzz_axis": "along b", "isotope": "33S", "quadrupole_coupling_size_MHz": 4.23, "highest_NQR_line_MHz": 2.15}, "S2": {"Vzz_1e21_V_per_m2": -3.74, "asymmetry": 0.12, "Vzz_axis": "at 84° to its shortest bond (to Fe)", "isotope": "33S", "quadrupole_coupling_size_MHz": 6.28, "highest_NQR_line_MHz": 3.15}}}, "structure": {"cell": {"a": 9.443, "b": 11.457, "c": 5.501}, "sites": [["Cs", "4c", 0, 0.1656, 0.25], ["Fe", "8e", 0.3594, 0, 0], ["S", "4c", 0, 0.614, 0.25], ["S", "8g", 0.2325, 0.8918, 0.25]], "relaxed_in": "r²SCAN+rVV10", "starting_structure": "a measured one from the Crystallography Open Database"}, "ground_state": {"method": "r²SCAN+rVV10", "program": "dft", "energy_above_hull_meV_per_atom": 0, "magnetic_order": "antiferromagnetic"}, "notes_on_the_results": {"notes": ["By Löwdin's projections, S1's p orbital along the axis of Vzz holds 1.61 electrons, and the two across it 1.55 each on average; S2's p orbital along the axis of Vzz holds 1.65 electrons, and the two across it 1.55 each on average. These counts move charge from anions to cations, so they compare only between sites with like neighbours, and to about 0.03 electron. In our tests an imbalance of under 0.2 electron followed the gradient poorly."]}, "run_times": {"this_property": ["r²SCAN+rVV10 single point with electric field gradients (24 atoms, 64 k-points, spin-polarised): 56 s on 16 vCPUs (AMD EPYC).", "r²SCAN+rVV10 single point (24 atoms, 64 k-points, spin-polarised): 71 s on 16 vCPUs (AMD EPYC).", "Together these used 34 vCPU-minutes."]}}